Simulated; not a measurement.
{"formula": "(HCl)(HI)", "space_group": "Cm", "property": "effective masses", "method": {"name": "r²SCAN+rVV10 without spin–orbit coupling or phonons, as the bare bands' conductivity masses, averaged over each edge's carriers at 300 K", "program": "The DFT code and BoltzTraP2 26.3.1", "known_error": "We have no test on crystals of molecules, whose masses depend strongly on the functional, and whose real carriers often hop as small polarons."}, "notes": ["A carrier's mass is the harmonic mean over directions.", "The distance to the next band is the least at one k-point, among the states within 0.1 eV of the edge.", "Spin–orbit coupling on its heavy atoms can change the masses markedly.", "Values are capped at 50 mₑ. A heavier mass is only rough, and the interpolation's noise can make it far too light.", "Coordinates of k are in the reciprocal axes of the conventional cell.", "The remaining notes are on the crystal's structure and ground state.", "In a crystal of molecules, the gap in r²SCAN+rVV10 was typically 35 to 45% narrower than by G₀W₀ in our tests.", "With spin–orbit coupling a gap in r²SCAN+rVV10 is usually too narrow, so it needn't be nearer the real one than the gap without."], "structure": {"cell": {"a": 5.521, "b": 6.43, "c": 5.378, "beta": 89.85}, "sites": [["H", "2a", 0, 0, 0], ["H", "2a", 0.1379, 0, 0.4746], ["I", "2a", 0.3502, 0, 0.6849], ["Cl", "2a", 0.8255, 0, 0.165]], "relaxed_in": "r²SCAN+rVV10", "starting_structure": "a calculated one from the Alexandria database"}, "values": {"electron_mass_mₑ": 0.69, "electron_masses_by_direction_mₑ": {"at 3° from [101]": 0.31, "along b": 1.8, "at 5° from [10−1]": 2.0}, "electron_density_of_states_mass_mₑ": 0.99, "effective_density_of_conduction_states_at_300_K_per_cm3": 2.5e+19, "conduction_bottom_at": "zone-boundary point k = (0, 1, 0)", "distance_to_the_next_conduction_band_eV": 0.84, "hole_mass_mₑ": 1.3, "hole_masses_by_direction_mₑ": {"along b": 0.72, "along a": 1.1, "along c": "over 50"}, "hole_density_of_states_mass_mₑ": 2.5, "effective_density_of_valence_states_at_300_K_per_cm3": 1e+20, "valence_top_at": "Γ", "distance_to_the_next_valence_band_eV": 0.5}, "ground_state": {"method": "r²SCAN+rVV10", "program": "dft", "energy_above_hull_meV_per_atom": 19, "magnetic_order": "none"}, "notes_on_the_results": {"notes": ["Holes, whose edge lies at Γ: 0.72 mₑ along b, 1.12 along a and 64 along c, with a harmonic mean of 1.30. Their density-of-states mass, with all bands and valleys, is 2.52 mₑ. At the edge's own wavevector, the next band lies 0.58 eV lower. Among the states within 0.1 eV of the edge, that vertical distance falls to about 0.50 eV."]}, "run_times": {"this_property": ["r²SCAN+rVV10 single point with band energies, 5 runs (4 atoms, 96 k-points): from 14 s (bands at 150 k-points) to 19 s (bands at 303 k-points) on 4 vCPUs (Intel Xeon), summing to 80 s.", "BoltzTraP2, band interpolation and Boltzmann transport (4 atoms, 2 bands, 672 irreducible k-points): 12 s on 4 vCPUs (AMD EPYC).", "Together these used 6.1 vCPU-minutes."]}}